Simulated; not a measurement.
{"formula": "Ca3CoRhO6", "space_group": "R-3c", "property": "surface energy and work function", "of": {"face": "(0 1 -1 2)", "terminations": ["O, with CaCo at 1.07 Å beneath it as cut", "O, with Ca at 1.11 Å beneath it as cut"]}, "method": {"name": "r²SCAN on a slab", "program": "dft", "known_error": "In our r²SCAN tests on four faces of Fe and Ni, work functions were 0.25 to 1.0 eV too low, and Fe's mean surface energy matched measurement; other magnets' are untested."}, "notes": ["The slab was started in the crystal's magnetic order, and no other was tried at the face.", "The surface stress is rough: in our test on one face of a metal, it went from 0.8 to 1.9 N/m with the mesh and the thickness.", "The moments are sizes, for each element's outermost atoms, however deep those lie. Each is within a sphere whose radius is about 0.4 of its atom's shortest bond, so a change in that bond at the face changes the value by that alone.", "The cut isn't flat, but goes round some atoms.", "The slab's two sides differ, so its energy and stress are their means, and any pair of numbers is in the order of the terminations.", "The slab's atoms weren't shaken in DFT, so any distortion that orders the orbitals at the face may have been missed. In our tests with a U on six faces whose ions have a choice of orbitals, shaking lowered two surface energies, by 12 and 23%.", "The slab is bare and stoichiometric. A learned potential (PET-OMat) chose its cut and starting positions, from which r²SCAN relaxed it, with its middle held. A reconstruction may have been missed, and no other thickness was tried.", "The remaining notes are on the crystal's structure and ground state.", "r²SCAN can choose the wrong magnetic order, or give one to a crystal that really has none."], "caution": "Some of these results are doubtful; see the notes after them.", "values": {"mean_surface_energy_J_per_m2": 1.14, "work_function_eV": null, "mean_tensile_surface_stress_averaged_over_directions_N_per_m": 1.0, "outer_atoms_move_out_from_slab_middle_A": [{"O": -0.35}, {"O": -0.14}], "moment_within_spheres_of_topmost_atoms_μB": [{"Co": 2.51, "Rh": 0.19}, {"Co": 2.66, "Rh": 0.45}], "their_moment_within_spheres_in_the_crystal_μB": [{"Co": 2.72, "Rh": 0.36}, {"Co": 2.72, "Rh": 0.36}]}, "structure": {"cell": {"a": 9.174, "c": 10.652}, "sites": [["Ca", "18e", 0.367, 0, 0.25], ["Co", "6a", 0, 0, 0.25], ["Rh", "6b", 0, 0, 0], ["O", "36f", 0.0244, 0.1815, 0.3837]], "relaxed_in": "r²SCAN", "starting_structure": "a calculated one from the Materials Project", "slab": {"atoms": 66, "thickness_A": 13.3, "surface_cell": {"a": 6.39, "b": 9.16, "gamma": 89.9}}}, "ground_state": {"method": "r²SCAN", "program": "dft", "energy_above_hull_meV_per_atom": 53, "magnetic_order": "ferromagnetic", "kind_of_order_is_decided_in_this_method": false}, "notes_on_the_results": {"notes": ["The crystal has next to no gap, but the slab has one of 0.49 eV, and its Fermi level is taken at the middle of that. So its levels are unreliable, and aren't given as values.", "The cut breaks 20.5 Ca–O (2.30 to 2.63 Å), 6.8 Co–O (2.04 to 2.16 Å) and 3.4 Rh–O (1.99 to 2.01 Å) bonds per nm², for the two new faces together.", "In r²SCAN+U (U = 2.3 eV on Co) the crystal has a gap of 0.34 eV. Here it's relaxed and cut without the U, which our slabs keep only for closed shells, or for magnets with a clear gap. The slab's d or f electrons may still have settled in other orbitals than the crystal's, which isn't checked directly.", "The remaining notes are on the crystal's structure and ground state.", "The magnetic order is undecided, since the lowest states are too close to rank with confidence.", "A distortion to a lower symmetry strains the crystal by up to 0.5% and shifts atoms by up to 0.06 Å, which is averaged out in the structure that is given.", "Without a U, the gap in r²SCAN of a compound with moments on an open d shell can be several times too narrow.", "The ground state leaves out spin–orbit coupling, which is strong on Rh, and can change or remove the moments, and with them the order and any gap."]}, "run_times": {"this_property": ["The learned potential PET-OMat, first guess at the structure, which DFT may not use (22 atoms): 10 s on 4 vCPUs (AMD EPYC).", "The learned potential PET-OMat, screening and relaxations of candidate slabs, 4 runs: from 94 s (at most 96 atoms, 1 face) to 5.9 min (at most 96 atoms, 9 faces) on 16 vCPUs (AMD EPYC), summing to 15 min.", "r²SCAN relaxation in a fixed cell, 3 runs (spin-polarised, cell with vacuum): from 5.2 min (66 atoms, 30 k-points, 8 steps) to 8.3 min (44 atoms, 36 k-points, 10 steps) on 16 vCPUs (AMD EPYC), summing to 22 min.", "r²SCAN single point, 6 runs (spin-polarised): from 87 s (22 atoms, 891 k-points) to 8.2 min (44 atoms, 81 k-points, cell with vacuum) on 16 vCPUs (AMD EPYC), summing to 29 min.", "r²SCAN single point with band energies, 2 runs (spin-polarised, cell with vacuum): 9.0 min (44 atoms, 81 k-points, bands at 20 k-points) and 12 min (66 atoms, 54 k-points, bands at 17 k-points) on 16 vCPUs (AMD EPYC).", "Together these used 23 vCPU-hours.", "These runs were for 3 cuts of its faces together."]}}